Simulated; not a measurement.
{"formula": "CaMnZr2N4", "space_group": "Cmcm", "property": "altermagnetism and spin splitting", "method": {"name": "r²SCAN", "program": "dft", "known_error": "Its classing of a given order agreed with a second analysis for all 137 antiferromagnets in our tests, so it is as sure as the calculated order and structure."}, "notes": ["The remaining notes are on the crystal's structure and ground state.", "r²SCAN can give a metal moments that are too large, or that the real one lacks, and can choose the wrong order."], "caution": "The crystal's structure or ground state is in some doubt; see the notes after the results.", "values": {"is_altermagnet": false, "largest_spin_moment_within_a_sphere_μB": 3.05}, "structure": {"cell": {"a": 3.261, "b": 11.048, "c": 11.399}, "sites": [["Ca", "4c", 0, 0.1014, 0.25], ["Mn", "4c", 0, 0.8363, 0.25], ["Zr", "8f", 0, 0.367, 0.0476], ["N", "4a", 0, 0, 0], ["N", "4c", 0, 0.4358, 0.25], ["N", "8f", 0, 0.2615, 0.6075]], "relaxed_in": "r²SCAN", "starting_structure": "a calculated one from the Alexandria database"}, "ground_state": {"method": "r²SCAN", "program": "dft", "energy_above_hull_meV_per_atom": 72, "magnetic_order": "antiferromagnetic"}, "notes_on_the_results": {"notes": ["In the calculated order, spins are opposed in all of the Mn–Mn pairs at 3.26 Å. The real crystal's pattern can be another.", "It isn't an altermagnet, since a translation takes one spin's atoms to the other's, which makes the two spins' bands the same at every k-point. None of the orders that were searched is one.", "The remaining notes are on the crystal's structure and ground state.", "The ground state's bands, in r²SCAN, touch or overlap only slightly, and that functional can close a real gap."]}}